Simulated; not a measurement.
{"material": "amorphous Mg₀.₇Ga₀.₃O₁.₁₅ on 3C-SiC", "family": "amorphous insulators on silicon, germanium and other cubic channels", "design": {"channel": "3C-SiC", "host": "Mg", "guest": "Ga", "share": 0.3, "nitrogen": 0}, "what": "band alignment of amorphous Mg₀.₇Ga₀.₃O₁.₁₅ and 3C-SiC(001), as the mean of 10 stacks", "method": "A stack is periodic, with two abrupt interfaces on 3C-SiC(001), and has no native oxide, interlayer, hydrogen or fixed charge. Both of the channel's faces end in Si. The insulator has just enough extra anions to take the electrons of the faces' cut bonds. The insulator was melted and quenched between the faces by the learned potential PET-MAD, with every mass set to 25 u, under restraints that keep the channel whole, its back bonds free of anions, the anions apart and the film unpolarised. Then r²SCAN relaxed it for up to about eight steps at one k-point, with the channel's inner planes held, and lined up the two sides by the potentials at their atoms. The insulator's edges are medians over 6 cells of the glass alone, which PET-MAD quenched and r²SCAN relaxed. They are from PBE0 with 1/ε∞ of exact exchange, in one snapshot of PET-MAD's zero-point and 300 K vibrations. The channel's edges are HSE06's at r²SCAN's lattice, with the valence edge raised as spin–orbit coupling raises r²SCAN's. The code is our DFT code, but for the channel's lattice and spin–orbit shift and the glass's ε∞, which are VASP's. The optical permittivity is from r²SCAN in VASP.", "check_against_measurements": {"summary": "This method failed its check, against internal photoemission from one group on 12 channels and photoemission from seven groups on silicon. Between channels, a change in the insulator's conduction edge over the channel's valence edge was 0.68 eV off (root mean square), where 0.5 was allowed and predicting no change gives 0.70. A change of insulator was 0.69 eV off for electrons, against 0.64, and 0.87 for holes, against 0.92. Without silica, both were about twice as far off as predicting no change. Against internal photoemission, the conduction edges of insulators other than silica lay 0.5 eV too low on silicon, on average, and 0.5 eV too high on germanium. Barriers for holes were 0.7 eV too high on average, and Al₂O₃'s and HfO₂'s on silicon 0.9 to 2.3 eV too high. Nine of the alloy channels weren't compared, SiGe among them. The channel's gap, which the barrier for electrons subtracts, is unchecked, as are the density, the permittivity and the bonds.", "properties": {}}, "caveats": ["The potential feels no long-range field, and it sets where the ions near the interface end up, and so the interface's dipole. Melting eight pairs again in r²SCAN moved their mean barriers by up to 0.7 eV, and the standard errors leave that out.", "A stack has a gap if r²SCAN gives it over 0.3 eV at its one k-point. The others are averaged in, and the mean is unsound if they are the majority.", "By our own rule, a cell is partly crystallised if its cations' strongest Bragg peak is over half a perfect crystal's. Glassy ones have 0.15 to 0.4 of it, and some lie between.", "The hybrid's gaps of these glasses can miss those of real films by about 2 eV either way. Silica's is 9.9 eV against a measured 8.9 (Afanas'ev and Stesmans, 2000)."], "percent_of_stacks_with_a_gap": 100.0, "channel_gap_ev": 2.221, "values": {"electron_barrier_ev": 2.11, "hole_barrier_ev": 1.013, "insulator_gap_ev": 5.344, "density_g_cm3": 3.673, "optical_permittivity": 3.05}, "standard_errors_of_sampling": {"electron_barrier_ev": 0.193, "hole_barrier_ev": 0.189, "insulator_gap_ev": 0.06, "density_g_cm3": 0.017, "optical_permittivity": 0.01}, "standard_deviation_between_stacks_ev": 0.593, "with_the_glass_edges_from": {"r2scan": {"electron_barrier_ev": 1.388, "hole_barrier_ev": -0.564}, "hse06": {"electron_barrier_ev": 1.628, "hole_barrier_ev": 0.238}, "dielectric_dependent_pbe0_at_rest": {"electron_barrier_ev": 2.189, "hole_barrier_ev": 1.173}}, "partly_crystallised_but_counted_with_the_rest": {"stacks": "0 of 10", "cells_of_the_glass": "0 of 6"}, "definitions": "The barrier for holes is the channel's valence edge less the insulator's, and that for electrons is the insulator's conduction edge less the channel's. By our own rule, the glass's valence edge passes over one filled level for every 20 anions, which in oxides usually puts it 0.2 to 0.7 eV under the highest, and with nitrogen can put it further. Its conduction edge passes over up to as many empty levels that are spread over fewer than ten atoms.", "run_times": ["r²SCAN and HSE06 on the channel's crystal in our DFT code (8 atoms): 9 s on 16 vCPUs (AMD EPYC).", "melt, quench and vibrations of the glass with PET-MAD, 6 runs (129 atoms): 2,548 to 2,621 s each on 4 vCPUs (AMD EPYC).", "r²SCAN relaxation of the glass in our DFT code, 6 runs (129 atoms): 105 to 604 s each on 16 vCPUs (AMD EPYC, Intel Xeon).", "levels of the glass in our DFT code, once with HSE06 and twice with dielectric-dependent PBE0, 6 runs (129 atoms): 422 to 652 s each on 16 vCPUs (AMD EPYC, Intel Xeon).", "melt and quench of the insulator on the channel with PET-MAD, 10 runs (251 atoms): 547 to 1,607 s each on 16 vCPUs (AMD EPYC, Intel Xeon).", "r²SCAN relaxation of the stack in our DFT code, 10 runs (251 atoms): 83 to 375 s each on 16 vCPUs (AMD EPYC, Intel Xeon)."]}